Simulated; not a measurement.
{"formula": "Sr3Pt3Ga2", "space_group": "Pnma", "property": "Bader charges", "method": {"name": "r²SCAN, with Bader's analysis of the density", "program": "our DFT code", "known_error": "In our tests on over 100 crystals, our DFT code's and VASP's mean charges of an element differed by 0.01 e in the median, and by about 0.3 e at most, in perchlorates, where our DFT code's match a calculation with all the electrons."}, "notes": ["Sites are numbered by element in the order of the structure's list, and are given only where an element's atoms differ by 0.05 e or more.", "A Bader charge is not an oxidation state: in a salt it's usually smaller, and in an alloy it also counts how the atoms share the space.", "Our own script averages the atoms' charges, and gives any maximum of the density on a bond between two like atoms of a non-metal or metalloid to those atoms.", "Electrons between the atoms, as in an electride, count as an atom's unless the density has a maximum there.", "The values leave out spin–orbit coupling."], "values": {"mean_charges_e": {"Sr": 1.36, "Pt": -1.52, "Ga": 0.23}, "charges_of_unlike_sites_e": {"Sr1": 1.33, "Sr2": 1.38, "Pt1": -1.77, "Pt2": -1.39}, "mean_basin_volumes_Å3": {"Sr": 19.7, "Pt": 32.3, "Ga": 17.8}}, "structure": {"cell": {"a": 8.132, "b": 15.188, "c": 6.203}, "sites": [["Sr", "4c", 0.1666, 0.25, 0.0983], ["Sr", "8d", 0.0224, 0.1064, 0.6425], ["Pt", "4c", 0.3148, 0.25, 0.5575], ["Pt", "8d", 0.1567, 0.0425, 0.1081], ["Ga", "8d", 0.1375, 0.5957, 0.8738]], "relaxed_in": "r²SCAN", "starting_structure": "a calculated one from the Alexandria database"}, "ground_state": {"method": "r²SCAN", "program": "our DFT code", "energy_above_hull_meV_per_atom": 0, "magnetic_order": "none"}, "run_times": {"this_property": ["Our DFT code, r²SCAN single point with Bader charges (32 atoms, 126 k-points): 85 s on 16 vCPUs (Intel Xeon)."]}}